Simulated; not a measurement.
{"material": "Ag(001) on HfO₂(210) (polar orthorhombic hafnia structure)", "family": "metal films on oxides and halides", "design": {"metal": "Ag(001)", "substrate": "o-HfO2(210)"}, "interface": "Ag(001) on HfO₂(210) (polar orthorhombic hafnia structure)", "metal_structure": "fcc", "model": "A clean film on a clean face, at 0 K. It is strained to a common cell with at least six of its atoms to a layer, and never to a smaller one or a multiple of that, even where the two lattices match, so it usually meets the face at many different sites. The work of adhesion is the work to part them, or twice the metal's surface energy if that is less. The contact angle follows from it by the Young–Dupré equation.", "method": "r²SCAN+rVV10 with PAW at 450 eV, in the DFT code. The learned potential PET-MAD searched for the face's reconstruction and the film's placing, and DFT relaxed the lowest that it found, with the ceramic's lower half held and the film's outer layers rigid. There is no dipole correction. Each material's crystal and surface energy, and an insulator's band edges, were calculated once beforehand, and aren't among this design's timed runs.", "check_against_measurements": {"summary": "The work of adhesion was compared with published wetting, mostly read at second hand (Harding 1970, Ogino 1973, Li 1992, Gladkikh 2015, and others). Nearly all is of liquid drops, whose works were divided by 0.78, the median ratio of the liquids' measured tensions to the calculated surface energies. On 46 pairs, changes were 0.73 J/m² off, against 0.84 for predicting none, but changes of substrate alone were no better than predicting none, and Fe, Co and Ni on silica came out about 1 J/m² too low. So the least change is supported only for a change of metal. A single contact angle, fitted to all pairs, does better, at 0.60. Pairs that reacted in the laboratory were left out, though some are allowed here, such as Ti on MgO. The angle was not scored, and the height and the barrier are unchecked. Three pairs that were found later, on Y₂O₃ and BaTiO₃, were missed by 0.4 to 0.6 J/m², and leave those figures nearly as they are. Only 16 of the listed crystals were compared, so the rest are unchecked, as are films of Sb, Bi and compounds.", "properties": {"work of adhesion": {"bar": "missed, with an error in a change of 0.73 J/m² where at most 0.45 was allowed, and 73% of signs right where 80% were needed", "least_change_taken_as_resolved": "0.8 J/m²"}}, "failed": {"a work of adhesion's change between two substrates": "an error in a change of 0.68 J/m², against a bar of 0.45 and 0.60 for predicting no change"}}, "work_of_adhesion_J_per_m2": 0.92, "work_to_part_J_per_m2": 0.92, "work_to_part_before_sides_relax_J_per_m2": 1.08, "work_to_part_by_PET_MAD_J_per_m2": 0.61, "contact_angle_degrees": 107, "metal_surface_energy_J_per_m2": 1.29, "ceramic_surface_energy_mean_of_both_faces_J_per_m2": 1.91, "first_layer_above_highest_ceramic_atom_angstrom": 1.95, "first_layer_to_nearest_ceramic_atom": {"Ag–O": {"least_angstrom": 2.23, "mean_angstrom": 2.82}, "Ag–Hf": {"least_angstrom": 2.92, "mean_angstrom": 3.31}}, "in_the_top_angstrom_of_a_cell_of_the_bare_face": "4 O and 2 Hf", "area_angstrom2": 114.2, "film_principal_strains": [0.0484, -0.0632], "angle_as_laid_between_film_shortest_in_plane_bond_and_face_shortest_repeat_degrees": 36.8, "k_mesh": [3, 2, 1], "electron_barrier_with_HSE06_edges_eV": 2.6, "ceramic_HSE06_gap_on_its_mesh_eV": 6.14, "barrier_range_over_the_middle_atoms_eV": 0.79, "barrier_definition": "The bulk's HSE06 conduction edge, lined up on the electrostatic potential at the slab's middle atoms, less the slab's r²SCAN+rVV10 Fermi level. The range is the span of those atoms' line-ups. That span is between single sites of a thin, relaxed slab, and isn't the mean's error. In 173 test designs the innermost atoms alone moved the mean by at most about 0.25 eV.", "bulk_HSE06_and_r2SCAN_edges_seconds_on_16_CPUs": 103, "crystals": ["HfO₂ is indexed in Pca21, with a = 5.230 Å, b = 5.018 Å, c = 5.045 Å, as DFT relaxed it. It started from the Materials Project's entry mp-685097, which PET-MAD relaxed first."], "structure_relaxed_by_PET_MAD": {"cell_angstrom": [[0.0, -10.09, 0.0], [11.317, -5.045, 0.0], [0.0, 0.0, 28.048]], "elements": ["O", "O", "Hf", "Hf", "Hf", "Hf", "O", "O", "O", "O", "O", "O", "O", "O", "O", "O", "O", "O", "Hf", "Hf", "Hf", "Hf", "O", "O", "O", "O", "Hf", "Hf", "Hf", "Hf", "O", "O", "O", "O", "O", "O", "O", "O", "O", "O", "O", "O", "Hf", "Hf", "Hf", "Hf", "O", "O", "O", "O", "Hf", "Hf", "Hf", "Hf", "O", "O", "O", "O", "O", "O", "O", "O", "O", "O", "O", "O", "Hf", "Hf", "Hf", "Hf", "O", "O", "O", "O", "Hf", "Hf", "Hf", "Hf", "O", "O", "O", "O", "O", "O", "O", "O", "O", "O", "O", "O", "Hf", "Hf", "Hf", "Hf", "O", "O", "Ag", "Ag", "Ag", "Ag", "Ag", "Ag", "Ag", "Ag", "Ag", "Ag", "Ag", "Ag", "Ag", "Ag", "Ag", "Ag", "Ag", "Ag", "Ag", "Ag", "Ag", "Ag", "Ag", "Ag", "Ag", "Ag", "Ag", "Ag", "Ag", "Ag", "Ag", "Ag", "Ag", "Ag", "Ag", "Ag", "Ag", "Ag", "Ag", "Ag", "Ag", "Ag", "Ag", "Ag", "Ag", "Ag", "Ag", "Ag", "Ag", "Ag", "Ag", "Ag", "Ag", "Ag", "Ag", "Ag"], "positions_angstrom": [[10.199, -9.206, 5.508], [10.199, -14.25, 5.508], [0.212, -8.022, 6.302], [0.212, -2.978, 6.302], [5.941, -9.956, 6.146], [5.941, -4.911, 6.146], [4.4, -8.933, 5.5], [4.4, -3.888, 5.5], [7.528, -8.741, 6.277], [7.528, -3.696, 6.277], [7.642, -6.174, 6.505], [7.642, -11.219, 6.505], [1.828, -9.152, 6.467], [1.828, -4.107, 6.467], [1.839, -6.641, 6.583], [1.839, -1.596, 6.583], [5.186, -6.652, 6.861], [5.186, -11.697, 6.861], [3.476, -7.803, 6.874], [3.476, -2.758, 6.874], [9.126, -9.978, 7.008], [9.126, -4.933, 7.008], [10.366, -6.66, 7.223], [10.366, -11.705, 7.223], [5.681, -9.193, 7.959], [5.681, -4.148, 7.959], [7.016, -7.485, 7.928], [7.016, -12.53, 7.928], [1.586, -10.247, 8.193], [1.586, -5.202, 8.193], [11.048, -9.111, 8.012], [11.048, -14.156, 8.012], [3.173, -8.876, 8.583], [3.173, -3.831, 8.583], [3.252, -6.34, 8.79], [3.252, -11.385, 8.79], [8.513, -8.822, 8.686], [8.513, -13.867, 8.686], [8.553, -6.32, 8.994], [8.553, -11.365, 8.994], [0.805, -6.847, 9.258], [0.805, -1.802, 9.258], [10.24, -7.563, 9.221], [10.24, -12.608, 9.221], [4.739, -10.086, 9.523], [4.739, -5.041, 9.523], [5.848, -6.874, 9.529], [5.848, -11.919, 9.529], [1.332, -9.366, 10.257], [1.336, -4.326, 10.255], [2.484, -7.621, 10.274], [2.481, -2.577, 10.275], [8.358, -10.04, 10.548], [8.357, -4.993, 10.553], [6.462, -9.344, 10.552], [6.463, -4.299, 10.558], [10.009, -8.808, 10.842], [10.002, -13.851, 10.849], [10.073, -6.272, 11.111], [10.075, -11.32, 11.117], [4.004, -8.876, 11.048], [4.002, -3.835, 11.054], [4.086, -6.365, 11.232], [4.077, -11.413, 11.229], [7.559, -6.562, 11.819], [7.563, -11.611, 11.818], [5.719, -7.67, 11.584], [5.715, -2.628, 11.59], [0.26, -10.039, 11.882], [0.265, -4.998, 11.882], [1.573, -6.702, 11.875], [1.534, -1.674, 11.86], [8.21, -9.165, 12.599], [8.208, -4.123, 12.634], [9.442, -7.47, 12.73], [9.439, -12.5, 12.754], [3.828, -10.271, 12.878], [3.825, -5.232, 12.887], [2.064, -9.211, 12.965], [2.061, -4.178, 12.976], [5.435, -9.09, 13.215], [5.43, -4.052, 13.231], [5.456, -6.561, 13.333], [5.465, -11.601, 13.326], [10.922, -8.718, 13.274], [10.929, -13.754, 13.275], [11.019, -6.238, 13.569], [11.029, -11.29, 13.559], [2.921, -6.441, 14.305], [2.92, -1.412, 14.22], [1.291, -7.494, 13.732], [1.288, -2.455, 13.731], [7.037, -10.436, 13.599], [7.042, -5.417, 13.617], [8.406, -6.743, 14.323], [8.414, -11.718, 14.337], [9.513, -20.221, 16.215], [11.059, -12.346, 16.413], [10.37, -16.189, 16.113], [12.737, -14.436, 16.361], [15.15, -22.737, 16.253], [11.836, -18.439, 16.488], [14.299, -16.663, 16.442], [16.732, -14.834, 16.341], [13.519, -20.504, 16.308], [16.022, -18.751, 16.241], [18.342, -17.001, 16.367], [17.526, -20.942, 16.486], [8.568, -14.162, 16.343], [7.724, -18.153, 16.196], [7.475, -9.937, 18.352], [9.05, -12.124, 18.418], [8.275, -16.103, 18.392], [10.624, -14.334, 18.37], [13.127, -12.455, 18.392], [9.793, -18.273, 18.346], [12.266, -16.446, 18.428], [14.726, -14.63, 18.402], [11.45, -20.434, 18.418], [13.934, -18.61, 18.412], [16.336, -16.809, 18.404], [15.493, -20.784, 18.41], [17.95, -18.961, 18.448], [17.117, -22.955, 18.408], [9.456, -20.24, 20.51], [11.072, -12.312, 20.51], [10.264, -16.276, 20.51], [12.689, -14.474, 20.51], [15.114, -22.762, 20.51], [11.881, -18.438, 20.51], [14.306, -16.636, 20.51], [16.731, -14.835, 20.51], [13.497, -20.6, 20.51], [15.922, -18.798, 20.51], [18.348, -16.997, 20.51], [17.539, -20.96, 20.51], [8.647, -14.114, 20.51], [7.839, -18.078, 20.51], [7.435, -9.97, 22.548], [9.051, -12.132, 22.548], [8.243, -16.096, 22.548], [10.668, -14.294, 22.548], [13.093, -12.492, 22.548], [9.86, -18.258, 22.548], [12.285, -16.456, 22.548], [14.71, -14.654, 22.548], [11.476, -20.42, 22.548], [13.902, -18.618, 22.548], [16.327, -16.816, 22.548], [15.518, -20.78, 22.548], [17.943, -18.979, 22.548], [17.135, -22.942, 22.548]]}, "structure_relaxed_by_DFT": {"cell_angstrom": [[0.0, -10.09, 0.0], [11.317, -5.045, 0.0], [0.0, 0.0, 28.048]], "elements": ["O", "O", "Hf", "Hf", "Hf", "Hf", "O", "O", "O", "O", "O", "O", "O", "O", "O", "O", "O", "O", "Hf", "Hf", "Hf", "Hf", "O", "O", "O", "O", "Hf", "Hf", "Hf", "Hf", "O", "O", "O", "O", "O", "O", "O", "O", "O", "O", "O", "O", "Hf", "Hf", "Hf", "Hf", "O", "O", "O", "O", "Hf", "Hf", "Hf", "Hf", "O", "O", "O", "O", "O", "O", "O", "O", "O", "O", "O", "O", "Hf", "Hf", "Hf", "Hf", "O", "O", "O", "O", "Hf", "Hf", "Hf", "Hf", "O", "O", "O", "O", "O", "O", "O", "O", "O", "O", "O", "O", "Hf", "Hf", "Hf", "Hf", "O", "O", "Ag", "Ag", "Ag", "Ag", "Ag", "Ag", "Ag", "Ag", "Ag", "Ag", "Ag", "Ag", "Ag", "Ag", "Ag", "Ag", "Ag", "Ag", "Ag", "Ag", "Ag", "Ag", "Ag", "Ag", "Ag", "Ag", "Ag", "Ag", "Ag", "Ag", "Ag", "Ag", "Ag", "Ag", "Ag", "Ag", "Ag", "Ag", "Ag", "Ag", "Ag", "Ag", "Ag", "Ag", "Ag", "Ag", "Ag", "Ag", "Ag", "Ag", "Ag", "Ag", "Ag", "Ag", "Ag", "Ag"], "positions_angstrom": [[10.199, -9.206, 5.508], [10.199, -14.25, 5.508], [0.212, -8.022, 6.302], [0.212, -2.978, 6.302], [5.941, -9.956, 6.146], [5.941, -4.911, 6.146], [4.4, -8.933, 5.5], [4.4, -3.888, 5.5], [7.528, -8.741, 6.277], [7.528, -3.696, 6.277], [7.642, -6.174, 6.505], [7.642, -11.219, 6.505], [1.828, -9.152, 6.467], [1.828, -4.107, 6.467], [1.839, -6.641, 6.583], [1.839, -1.596, 6.583], [5.186, -6.652, 6.861], [5.186, -11.697, 6.861], [3.476, -7.803, 6.874], [3.476, -2.758, 6.874], [9.126, -9.978, 7.008], [9.126, -4.933, 7.008], [10.366, -6.66, 7.223], [10.366, -11.705, 7.223], [5.681, -9.193, 7.959], [5.681, -4.148, 7.959], [7.016, -7.485, 7.928], [7.016, -12.53, 7.928], [1.586, -10.247, 8.193], [1.586, -5.202, 8.193], [11.048, -9.111, 8.012], [11.048, -14.156, 8.012], [3.173, -8.876, 8.583], [3.173, -3.831, 8.583], [3.252, -6.34, 8.79], [3.252, -11.385, 8.79], [8.513, -8.822, 8.686], [8.513, -13.867, 8.686], [8.553, -6.32, 8.994], [8.553, -11.365, 8.994], [0.805, -6.847, 9.258], [0.805, -1.802, 9.258], [10.24, -7.563, 9.221], [10.24, -12.608, 9.221], [4.739, -10.086, 9.523], [4.739, -5.041, 9.523], [5.848, -6.874, 9.529], [5.848, -11.919, 9.529], [1.345, -9.376, 10.237], [1.348, -4.34, 10.235], [2.487, -7.619, 10.283], [2.484, -2.578, 10.283], [8.364, -10.042, 10.562], [8.364, -4.993, 10.564], [6.464, -9.354, 10.541], [6.466, -4.306, 10.545], [10.021, -8.814, 10.827], [10.018, -13.857, 10.83], [10.085, -6.274, 11.093], [10.087, -11.322, 11.1], [4.008, -8.87, 11.034], [4.007, -3.828, 11.039], [4.093, -6.358, 11.226], [4.081, -11.406, 11.22], [7.571, -6.572, 11.792], [7.575, -11.624, 11.796], [5.732, -7.665, 11.59], [5.726, -2.623, 11.594], [0.273, -10.044, 11.879], [0.282, -5.009, 11.883], [1.573, -6.719, 11.863], [1.528, -1.687, 11.84], [8.216, -9.177, 12.578], [8.225, -4.134, 12.609], [9.451, -7.476, 12.716], [9.446, -12.499, 12.745], [3.839, -10.267, 12.868], [3.84, -5.233, 12.884], [2.066, -9.213, 12.934], [2.068, -4.178, 12.94], [5.455, -9.086, 13.186], [5.453, -4.051, 13.199], [5.474, -6.556, 13.327], [5.48, -11.594, 13.315], [10.924, -8.728, 13.259], [10.927, -13.763, 13.259], [11.032, -6.244, 13.552], [11.047, -11.296, 13.543], [2.924, -6.448, 14.258], [2.925, -1.424, 14.155], [1.291, -7.515, 13.743], [1.289, -2.472, 13.73], [7.046, -10.432, 13.617], [7.06, -5.412, 13.626], [8.424, -6.755, 14.289], [8.435, -11.716, 14.312], [9.493, -20.245, 16.161], [11.061, -12.347, 16.353], [10.419, -16.15, 16.043], [12.763, -14.411, 16.291], [15.156, -22.748, 16.2], [11.827, -18.441, 16.419], [14.323, -16.642, 16.379], [16.764, -14.828, 16.273], [13.538, -20.489, 16.256], [16.005, -18.764, 16.205], [18.314, -17.032, 16.315], [17.53, -20.947, 16.414], [8.556, -14.183, 16.276], [7.744, -18.157, 16.146], [7.482, -9.943, 18.28], [9.049, -12.135, 18.334], [8.279, -16.11, 18.313], [10.616, -14.337, 18.292], [13.132, -12.456, 18.31], [9.8, -18.276, 18.271], [12.273, -16.438, 18.331], [14.742, -14.621, 18.317], [11.444, -20.44, 18.333], [13.93, -18.61, 18.33], [16.336, -16.806, 18.336], [15.497, -20.786, 18.333], [17.953, -18.964, 18.372], [17.129, -22.946, 18.33], [9.457, -20.236, 20.394], [11.073, -12.309, 20.394], [10.265, -16.273, 20.394], [12.69, -14.471, 20.394], [15.115, -22.759, 20.394], [11.882, -18.435, 20.394], [14.307, -16.633, 20.394], [16.732, -14.831, 20.394], [13.498, -20.597, 20.394], [15.924, -18.795, 20.394], [18.349, -16.993, 20.394], [17.54, -20.957, 20.394], [8.648, -14.111, 20.394], [7.84, -18.074, 20.394], [7.436, -9.967, 22.431], [9.052, -12.129, 22.431], [8.244, -16.093, 22.431], [10.669, -14.291, 22.431], [13.094, -12.489, 22.431], [9.861, -18.255, 22.431], [12.286, -16.453, 22.431], [14.711, -14.651, 22.431], [11.478, -20.417, 22.431], [13.903, -18.615, 22.431], [16.328, -16.813, 22.431], [15.519, -20.777, 22.431], [17.944, -18.975, 22.431], [17.136, -22.939, 22.431]]}, "run_times": ["search of a film's placings with PET-MAD (152 atoms): 201 s on 16 vCPUs (AMD EPYC).", "r²SCAN+rVV10 relaxation of a slab, 5 runs (56 to 152 atoms): 31 to 558 s each on 16 vCPUs (AMD EPYC, Intel Xeon).", "r²SCAN+rVV10 levels of a slab (152 atoms): 124 s on 16 vCPUs (AMD EPYC)."]}